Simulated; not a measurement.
{"formula": "Fe2O3", "space_group": "R-3c", "property": "quasiparticle band gap", "method": {"name": "G₀W₀ from r²SCAN, without phonons or spin–orbit coupling, but for the values that name the coupling", "program": "VASP 6.6.1", "known_error": "In our tests on 16 magnetic insulators of 3d metals, G₀W₀ from r²SCAN missed the measured gap, mostly an optical one, by 0.35 eV on average and by 1.1 at worst, and was usually too narrow."}, "notes": ["The d orbitals of Fe are filled as in the ground state, but neither r²SCAN nor G₀W₀ has a U.", "VASP gives the quasiparticle levels, in the ground state's magnetic order, and our own scripts extrapolate them in k-points and basis and interpolate them between k-points.", "Coordinates of k are in the reciprocal axes of the conventional cell.", "The remaining notes are on the crystal's structure and ground state.", "r²SCAN+U can choose the wrong magnetic order, or give one to a crystal that really has none."], "caution": "Some of these results are doubtful; see the notes after them.", "values": {"band_gap_eV": 2.34, "gap_type": "indirect, but nearly direct", "valence_top_at": "near k = (0.16, 0.39, 0.09)", "conduction_bottom_at": "near k = (0.12, 0.42, 0.3)", "least_direct_gap_eV": 2.35, "least_direct_gap_at": "near k = (0.16, 0.39, 0.09)", "numerical_error_eV": 0.09, "band_gap_with_spin_orbit_eV": 2.34, "band_gap_in_r²SCAN_eV": 1.55, "quasiparticle_weight_at_valence_top": 0.71, "quasiparticle_weight_at_conduction_bottom": 0.62}, "measured": ["The measured band gap is about 2.2 eV, at an unstated temperature, taken here to be of the form with space group R-3c (quoted by Ahart et al., Physical Chemistry Chemical Physics, 2020).", "A measured gap includes the effects of vibrations and of spin–orbit coupling, which usually narrow it, and an optical one is lower again by the exciton's binding. Where the gap is indirect, a value that isn't said to be direct or indirect may be the lowest direct gap.", "Measured: band gap 2.1 eV (300 K).", "Measured: band gap 2.2 eV (hematite).", "Measured: band gap 2.2 eV (hematite, direct).", "Measured: smallest direct gap 2.58 eV (corundum, photoelectrochemical spectral response)."], "structure": {"cell": {"a": 5.048, "c": 13.784}, "sites": [["Fe", "12c", 0, 0, 0.145], ["O", "18e", 0.3055, 0, 0.25]], "relaxed_in": "r²SCAN+U (U = 2.5 eV on Fe)", "starting_structure": "a measured one from the Crystallography Open Database"}, "ground_state": {"method": "r²SCAN+U", "program": "our DFT code", "energy_above_hull_meV_per_atom": 0, "band_gap_eV": 2.44, "magnetic_order": "antiferromagnetic"}, "notes_on_the_results": {"notes": ["Other k-points, in another valley or along a flat band, lie so near an edge in energy that whether the gap is direct is too close to tell.", "By their charge within the atoms' spheres, at the nearest k-points that were calculated, the states at the top are 48% O p and 40% Fe d, and those at the bottom 79% Fe d. In these runs r²SCAN's own gap is 1.55 eV. The electrons' permittivity ε∞, in the RPA on r²SCAN's orbitals, is 8.5 on the finest mesh. The quasiparticles' weights Z are 0.71 at the top and 0.62 at the bottom.", "Convergence: meshes of 8 and 16 k-points, with the screening and the empty bands cut off at 100 eV, put the two edge states 2.59 eV apart. Extrapolating the mesh changes that by 0.00 eV, and extrapolating the basis by −0.25 eV. These steps are numerical, and only their sum is G₀W₀'s gap. The basis's effect was found on a coarse mesh, with cutoffs of up to 400 eV, and carried to these states by a fit on their orbitals. The gap's numerical error is about ±0.09 eV, mostly from the basis.", "With spin–orbit coupling and the spins along c, the gap is 2.34 eV. The shifts are those of like states in PBEsol+U, at the edges' k-points and others near them in energy. They are found in a fixed potential, so any reordering of the d orbitals is left out."]}, "run_times": {"this_property": ["VASP, G₀W₀@r²SCAN quasiparticle energies with ground states in r²SCAN+U and r²SCAN, 4 runs (10 atoms, spin-polarised): from 1.8 min (4 k-points, 288 bands, 100 eV screening cutoff) to 7.6 min (4 k-points, 1,008 bands, 260 eV screening cutoff) on 16 vCPUs, summing to 17 min.", "VASP, G₀W₀@r²SCAN quasiparticle energies with ground states in r²SCAN+U and r²SCAN (10 atoms, 4 k-points, 1,888 bands, 400 eV screening cutoff, spin-polarised): 18 min on 32 vCPUs (Intel Xeon).", "VASP, PBEsol+U band energies with and without spin–orbit coupling, including ground states in r²SCAN+U, r²SCAN and PBEsol+U (10 atoms, 4 k-points, spin-polarised): 3.2 min on 16 vCPUs (AMD EPYC).", "Together these used 15 vCPU-hours."]}}